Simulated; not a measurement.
{"property": "formation energy and charge levels of a defect in a 2D semiconductor or insulator", "host": "monolayer PdSe₂ (pentagonal)", "formula": "PdSe2", "defect": "the atoms of O₂ on a site of Se", "symbol": "O₂_Se", "series": ["Groups on a site of Se, in monolayer PdSe₂, with what is put in changing", "Monolayers with O₂ on the site of an anion, with the host changing"], "method": "Plane-wave PAW DFT in our DFT code, on a free-standing monolayer that repeats only in its plane, with no symmetry and no vibrations. r²SCAN+rVV10 made 101 rough relaxations in a cell of 48 sites at one k-point, from different sites, remade bonds, random moves and net spins, and from the lowest neutral shapes among 120 relaxations in the learned potential PET-MAD and in another. r²SCAN+rVV10 relaxed the lowest few at each charge in the main cell of 72 sites at Γ, and HSE06, which has no dispersion here, relaxed the lowest few of those, and each charge's shape at the next. r²SCAN+rVV10 also tried HSE06's lowest. rev-vdW-DF2 relaxed only r²SCAN+rVV10's lowest, or failing that HSE06's. Each of these three functionals has its own lattice, which is held. Forces were brought under 0.025 eV/Å. The charges from −2 to +2 were tried. The screened hybrid is a single point on HSE06's structure. It is r²SCAN with a share of exact exchange that follows the sheet's calculated screening, from 7% at short range to 100% at long range. Spin–orbit coupling is only in the values that name it, which are single points with any moment along the normal. Each listed charge's lowest state in the main cell was tested by our DFT code's search for lower electronic states. A charged cell is corrected to a lone defect by our own form of the dielectric-slab correction (after Komsa and others, Phys. Rev. X 4, 031044), with r²SCAN+rVV10's static polarisabilities and the far atoms' potentials.", "lab_check_and_known_error": "This kind missed its lab check for levels, sites and ionisation energies, and passed it for the type of doping. The levels were measured by tunnelling in Mo and W dichalcogenides on substrates, while these sheets are free, and are themselves uncertain by 0.1 to 0.35 eV. With spin–orbit shifts added, HSE06's one-electron levels missed 21 measured depths by 0.30 eV on average (14% of the gap, against a mark of 10%), mostly by being shallower, and ordered 87% of clearly different pairs rightly. Its charge transition levels missed 12 by 0.29 eV (15%), the screened hybrid's by 0.27 (14%), and both ordered only 55% rightly. HSE06 had the measured type of doping in 24 of 26 cases, and the site, shape or spin in 10 of 14, some of them measured on thicker crystals, and two hosts' ionisation energies missed by 3% on average. Before doubtful measurements were set aside those were 25 of 29, 10 of 15 and, for three hosts, 6%. No formation energy was checked against a measurement. In r²SCAN+rVV10, and mostly in Mo and W dichalcogenides, a cell about twice as large moved formation energies and levels by 0.02 eV on average (under 1% of the mean energy or gap), though a shallow carrier's can move by 0.2. In that functional VASP repeated 49 formation energies to 0.02 eV on average (0.7% of their mean size), and 99 levels to under 0.01 eV (0.3% of the gap). In 59 cases from across this kind, a search with three times the starts found an HSE06 state that was over 0.1 eV lower (4% of a typical gap) at 10 of 195 charges, by up to 0.85 eV, though at none in a Mo or W dichalcogenide.", "definitions": "A defect counts as named while its guests stay near their sites and no other atom leaves its own by most of a bond. Other defects of the same atoms, such as swaps, weren't searched in full. Charge transition levels are thermodynamic, between the lowest shapes and spins found at each charge, and include the weakly screened energy of charging a sheet in vacuum. Of the band gaps, only the screened hybrid's and G₀W₀'s have that energy too, so a level just beyond another method's edge (a negative depth) can be inside a free sheet's gap. The screened hybrid's depths can be a few tenths of an eV too large, as its gap is mostly wider than G₀W₀'s and lacks spin–orbit coupling. A substrate or a dielectric would narrow the gap, and make donors and acceptors shallower. A carrier spreads over the cell if its mean weight on the outer half of the atoms is over 60% of that on all. A charge that is only such a carrier isn't counted, and a method that doesn't hold a charge has no value for its levels. A defect that is positive at mid-gap acts as a donor, and one that is negative as an acceptor, while a neutral one may still be a deep trap. There two charges are given where a level lies within 0.1 eV, and a neutral defect's spread carrier counts as given up. The screening length is 2π times the in-plane polarisability. One-electron levels are Kohn–Sham eigenvalues above that method's valence band, aligned by the far atoms with no charge correction. They're among the ten bands on either side of the last filled one, less those that spread over the cell. Without spin or spin–orbit coupling each holds two electrons. HSE06's solid reservoirs have r²SCAN+rVV10's cells, which are scaled to its own minimum unless they hold layers, chains or molecules. In a limit that is rich in one of the host's elements, the monolayer sets the other's, and no further compound is considered. A method in which the monolayer is unstable against its elements has no such limits. Heights count from the bent sheet, and nearest atoms are in Å from the defect's middle, with z along the normal. Moments are Hirshfeld's. A small v is a vacancy.", "notes": ["HSE06 suits metals poorly, so its formation energies that rest on metallic Pd are less sure, though the levels don't rest on that. In HSE06, r²SCAN+rVV10 and rev-vdW-DF2 that metal has a cohesion of about 3.0, 4.4 and 4.0 eV an atom.", "O₂_Se(+1) is counted, in r²SCAN+rVV10 and the runs that start from it, with another shape. There: One O lies 0.24 Å beyond the sheet's outer plane of atoms, with 1 Se at 1.71 Å and 1 Pd at 2.02 Å. One O lies 0.91 Å inwards and 0.33 Å sideways from a site of Se, with 1 Se at 1.75 Å and 2 Pd at 2.11 and 2.25 Å. Around a taken site of Se, Pd–Se has closed from 3.75 to 3.25 Å. Of the host's atoms, these have drawn apart: Pd–Se from 2.44 to 2.96 Å. The sheet bends by 0.6 Å across the cell.", "In HSE06 the level to the charge +2 lies well inside the valence band, and isn't listed.", "In r²SCAN+rVV10 the level to the charge -2 lies well inside the conduction band, and isn't listed.", "In the screened hybrid the charge +1 is stable over less than 0.15 eV, which is within the method's error."], "host_values": {"lattice_constants_Å": {"HSE06": [5.681, 5.846], "r²SCAN+rVV10": [5.642, 5.846], "rev-vdW-DF2": [5.678, 5.882]}, "bonds_in_HSE06_Å": {"Se–Se": [2.37], "Pd–Se": [2.43, 2.44]}, "band_gap_eV": {"HSE06": 2.21, "screened hybrid": 2.8, "r²SCAN+rVV10": 1.61, "rev-vdW-DF2": 1.39, "r²SCAN+rVV10 with spin–orbit coupling": 1.6, "G₀W₀ from r²SCAN, on HSE06's structure": 2.54}, "valence_band_from_the_vacuum_eV": {"HSE06": -5.97, "screened hybrid": -6.3, "r²SCAN+rVV10": -5.61, "rev-vdW-DF2": -5.6, "r²SCAN+rVV10 with spin–orbit coupling": -5.61}, "static_screening_length_in_r²SCAN+rVV10_Å": 28.5, "formation_energy_eV_per_formula_unit": {"HSE06": -1.3, "r²SCAN+rVV10": -0.51, "rev-vdW-DF2": -0.38}}, "formation_energy_when_neutral_eV": {"from O₂ gas and solid Se (P3_121)": {"HSE06": 0.0, "r²SCAN+rVV10": -0.6, "rev-vdW-DF2": -0.75}, "on the two limits": "They are lower bounds, since a guest's own compounds with the host's elements may form first, which can raise them by several eV.", "Se-rich, with O from O₂ gas": {"HSE06": 0.0, "r²SCAN+rVV10": -0.6, "rev-vdW-DF2": -0.75}, "Pd-rich, with O from O₂ gas": {"HSE06": -0.65, "r²SCAN+rVV10": -0.86, "rev-vdW-DF2": -0.94}}, "charge_with_the_Fermi_level_at_mid_gap": {"HSE06": "0", "screened hybrid": "0", "r²SCAN+rVV10": "0", "rev-vdW-DF2": "0"}, "charges_stable_within_the_gap": {"HSE06": [0], "screened hybrid": [1, 0, -1]}, "charge_transition_levels": [{"transition": "(+1/0)", "caution": "Some of these results are doubtful; see the notes after them.", "from_the_vacuum_eV": {"HSE06": -6.28, "screened hybrid": -6.24, "r²SCAN+rVV10": -6.21, "rev-vdW-DF2": -6.2, "r²SCAN+rVV10 with spin–orbit coupling": -6.21}, "above_the_valence_band_eV": {"HSE06": -0.3, "screened hybrid": 0.06, "r²SCAN+rVV10": -0.6, "rev-vdW-DF2": -0.6, "r²SCAN+rVV10 with spin–orbit coupling": -0.6}, "below_the_conduction_band_eV": {"HSE06": 2.52, "screened hybrid": 2.74, "r²SCAN+rVV10": 2.21, "rev-vdW-DF2": 1.99, "r²SCAN+rVV10 with spin–orbit coupling": 2.21}, "notes_on_the_results": {"caution": ["At the charge +1, r²SCAN+rVV10 has another shape or spin than HSE06, and rev-vdW-DF2 starts from that. At the charge +1 the carrier is lower when spread over the cell in r²SCAN+rVV10, where a higher state that holds it is counted. At the charge +1 the same atoms were 0.2 eV lower as another defect, in r²SCAN+rVV10's rough search, which isn't counted."]}}, {"transition": "(0/-1)", "from_the_vacuum_eV": {"HSE06": -3.65, "screened hybrid": -3.72, "r²SCAN+rVV10": -3.83, "rev-vdW-DF2": -4.0, "r²SCAN+rVV10 with spin–orbit coupling": -3.82}, "above_the_valence_band_eV": {"HSE06": 2.33, "screened hybrid": 2.58, "r²SCAN+rVV10": 1.79, "rev-vdW-DF2": 1.6, "r²SCAN+rVV10 with spin–orbit coupling": 1.78}, "below_the_conduction_band_eV": {"HSE06": -0.12, "screened hybrid": 0.23, "r²SCAN+rVV10": -0.18, "rev-vdW-DF2": -0.21, "r²SCAN+rVV10 with spin–orbit coupling": -0.18}}], "agreement_of_the_methods": "HSE06, r²SCAN+rVV10 and rev-vdW-DF2 disagree on the sign of the formation energy from the elements, and span 0.75 eV, or 100% of the largest. HSE06, screened hybrid, r²SCAN+rVV10 and rev-vdW-DF2 agree on its charge at mid-gap. From the vacuum, the 4 functionals' (+1/0) levels span 0.08 eV, or 4% of HSE06's gap. From the vacuum, the 4 functionals' (0/-1) levels span 0.35 eV, or 16% of HSE06's gap.", "states": [{"charge": 1, "method": "HSE06", "net_spin_μB": 1, "structure": "One Se lies 1.33 Å inwards and 0.27 Å sideways from a site of Se, with 2 O at 1.62 and 1.76 Å and 2 Pd at 2.44 and 2.46 Å. One O lies 0.76 Å inwards and 0.05 Å sideways from a site of Se, with 1 Se at 1.76 Å and 2 Pd at 2.19 and 2.21 Å. One O lies 1.47 Å outwards and 1.36 Å sideways from a site of Se, with 1 Se at 1.62 Å. Those two sites are 2.38 Å apart. The sheet bends by 0.3 Å across the cell.", "largest_moments_μB": ["O 0.16", "Se 0.13", "Se 0.09", "Se 0.08", "Se 0.06"], "Bader_charges_e": ["Se +1.45", "O -1.06", "O -0.97"], "one_electron_levels_in_the_gap_eV": {"HSE06": ["1.92: up, empty, 53% on Se, 45% on Pd", "2.12: up, empty, 51% on Se, 46% on Pd", "0.20: down, empty, 64% on Se, 24% on Pd, 12% on O", "1.93: down, empty, 54% on Se, 44% on Pd", "2.12: down, empty, 51% on Se, 45% on Pd"], "r²SCAN+rVV10 with spin–orbit coupling": ["0.08: empty", "1.26 (×2): empty", "1.44 (×2): empty", "1.53: empty"]}, "charge_correction_eV": 0.56, "nearest_atoms": ["Se -0.28 0.27 0.72", "O 0.85 -0.87 0.02", "O -0.14 0.10 2.33", "Pd 2.94 -0.21 -0.12", "Pd 0.20 -2.98 -0.08", "Pd -2.62 -0.26 0.33", "Pd 0.27 2.64 0.38", "Se -1.96 3.31 -0.39", "Se 2.40 -3.72 0.62", "Se 2.53 1.97 0.89", "Se -2.09 -2.37 -0.68", "Se 3.64 -2.42 -0.91", "Se -3.30 2.01 1.06"], "next_states_found": [{"higher_by_eV": {"HSE06": 0.19}, "net_spin_μB": 1, "structure": "One O lies 0.22 Å beyond the sheet's outer plane of atoms, with 1 Se at 1.69 Å and 1 Pd at 2.01 Å. One O lies 0.82 Å inwards and 0.34 Å sideways from a site of Se, with 1 Se at 1.72 Å and 2 Pd at 2.11 and 2.28 Å. Around a taken site of Se, Pd–Se has closed from 3.74 to 3.25 Å. Of the host's atoms, these have drawn apart: Pd–Se from 2.44 to 2.98 Å. The sheet bends by 0.6 Å across the cell."}, {"higher_by_eV": {"HSE06": 0.22}, "net_spin_μB": 1, "structure": "One O lies 0.94 Å beyond the sheet's outer plane of atoms, with 1 Se at 1.70 Å and 1 Pd at 2.03 Å. One O lies 0.91 Å inwards and 0.06 Å sideways from a site of Se, with 1 Se at 1.74 Å and 2 Pd at 2.20 and 2.33 Å. Of the host's atoms, these have drawn apart: Pd–Se from 2.44 to 3.28 Å. The sheet bends by 0.2 Å across the cell."}]}, {"charge": 0, "method": "HSE06", "net_spin_μB": 0, "structure": "One Se lies 1.33 Å inwards and 0.24 Å sideways from a site of Se, with 2 O at 1.62 and 1.78 Å and 2 Pd at 2.42 Å. One O lies 0.79 Å inwards from a site of Se, with 1 Se at 1.78 Å and 2 Pd at 2.18 and 2.20 Å. One O lies 1.46 Å outwards and 1.36 Å sideways from a site of Se, with 1 Se at 1.62 Å. Those two sites are 2.37 Å apart. The sheet bends by 0.2 Å across the cell.", "Bader_charges_e": ["Se +1.40", "O -1.06", "O -1.03"], "one_electron_levels_in_the_gap_eV": {"HSE06": ["2.02: empty, 53% on Se, 45% on Pd"], "r²SCAN+rVV10 with spin–orbit coupling": ["1.39 (×2): empty"]}, "nearest_atoms": ["Se -0.30 0.29 0.75", "O 0.85 -0.86 0.02", "O -0.13 0.09 2.35", "Pd 2.93 -0.21 -0.10", "Pd 0.22 -2.97 -0.05", "Pd -2.62 -0.28 0.37", "Pd 0.29 2.63 0.41", "Se -1.95 3.28 -0.36", "Se 2.42 -3.72 0.66", "Se -2.05 -2.36 -0.66", "Se 2.55 1.96 0.92", "Se 3.64 -2.43 -0.89", "Se -3.31 1.99 1.08"], "next_states_found": [{"higher_by_eV": {"HSE06": 0.31}, "net_spin_μB": 0, "structure": "One O lies 0.23 Å beyond the sheet's outer plane of atoms, with 1 Se at 1.70 Å and 1 Pd at 2.01 Å. One O lies 0.87 Å inwards and 0.29 Å sideways from a site of Se, with 1 Se at 1.76 Å and 2 Pd at 2.10 and 2.26 Å. Around a taken site of Se, Pd–Se has closed from 3.74 to 3.28 Å. Of the host's atoms, these have drawn apart: Pd–Se from 2.44 to 2.97 Å. The sheet bends by 0.5 Å across the cell."}]}, {"charge": -1, "method": "HSE06", "net_spin_μB": 1, "structure": "One Se lies 1.36 Å inwards and 0.20 Å sideways from a site of Se, with 2 O at 1.63 and 1.75 Å and 2 Pd at 2.42 and 2.44 Å. One O lies 0.77 Å inwards and 0.18 Å sideways from a site of Se, with 1 Se at 1.75 Å and 2 Pd at 2.12 and 2.37 Å. One O lies 1.50 Å beyond the sheet's outer plane of atoms, with 1 Se at 1.63 Å. Those two sites are 2.37 Å apart. The sheet bends by 0.3 Å across the cell.", "largest_moments_μB": ["Pd 0.44", "Se 0.09", "Se 0.06"], "Bader_charges_e": ["Se +1.42", "O -1.06", "O -1.05"], "one_electron_levels_in_the_gap_eV": {"HSE06": ["0.02: up, filled, 63% on Se, 26% on Pd, 11% on O", "0.07: up, filled, 64% on Se, 33% on Pd", "0.13: up, filled, 68% on Se, 27% on Pd, 5% on O", "1.64: up, filled, 53% on Se, 43% on Pd", "0.04: down, filled, 62% on Se, 25% on Pd, 13% on O", "0.11: down, filled, 63% on Se, 32% on Pd", "0.16: down, filled, 66% on Se, 31% on Pd", "2.17: down, empty, 53% on Se, 45% on Pd"], "r²SCAN+rVV10 with spin–orbit coupling": ["0.02: filled", "0.07 (×2): filled", "1.38: filled", "1.51: empty"]}, "charge_correction_eV": 0.73, "nearest_atoms": ["Se -0.29 0.28 0.82", "O 0.88 -0.80 0.09", "O -0.16 0.10 2.43", "Pd 2.92 -0.23 0.00", "Pd 0.20 -3.07 -0.01", "Pd 0.27 2.61 0.48", "Pd -2.62 -0.31 0.40", "Se -1.96 3.22 -0.31", "Se -2.04 -2.37 -0.70", "Se 2.42 -3.81 0.79", "Se 2.54 1.95 0.98", "Se 3.63 -2.48 -0.73", "Se -3.34 1.93 1.12"]}], "lowest_neutral_shapes_of_the_search": [{"method": "r²SCAN+rVV10, roughly, in the small cell", "above_the_lowest_eV": 0.0, "net_spin_μB": 0, "structure": "One Se lies 1.35 Å inwards and 0.24 Å sideways from a site of Se, with 2 O at 1.63 and 1.80 Å and 2 Pd at 2.41 and 2.43 Å. One O lies 0.84 Å inwards and 0.06 Å sideways from a site of Se, with 1 Se at 1.80 Å and 2 Pd at 2.17 and 2.19 Å. One O lies 1.46 Å outwards and 1.31 Å sideways from a site of Se, with 1 Se at 1.63 Å. Those two sites are 2.38 Å apart. The sheet bends by 0.2 Å across the cell."}, {"method": "r²SCAN+rVV10, roughly, in the small cell", "above_the_lowest_eV": 0.22, "net_spin_μB": 0, "structure": "One O lies 0.75 Å inwards and 0.08 Å sideways from a site of Se, with 1 Se at 1.82 Å and 2 Pd at 2.17 and 2.21 Å. One O lies 0.90 Å beyond the sheet's outer plane of atoms, with 1 Se at 1.70 Å and 1 Pd at 2.04 Å. Of the host's atoms, these have drawn apart: Pd–Se from 2.43 to 3.31 Å. The sheet bends by 0.5 Å across the cell."}, {"method": "r²SCAN+rVV10, roughly, in the small cell", "above_the_lowest_eV": 0.26, "net_spin_μB": 0, "structure": "One O lies 0.97 Å beyond the sheet's outer plane of atoms, with 1 Se at 1.71 Å and 1 Pd at 2.04 Å. One O lies 0.81 Å inwards and 0.05 Å sideways from a site of Se, with 1 Se at 1.83 Å and 2 Pd at 2.16 and 2.22 Å. Of the host's atoms, these have drawn apart: Pd–Se from 2.44 to 3.24 Å. The sheet bends by 0.2 Å across the cell."}, {"method": "r²SCAN+rVV10, roughly, in the small cell", "above_the_lowest_eV": 0.28, "net_spin_μB": 0, "structure": "One O lies 0.24 Å beyond the sheet's outer plane of atoms, with 1 Se at 1.71 Å and 1 Pd at 2.03 Å. One O lies 0.98 Å inwards and 0.29 Å sideways from a site of Se, with 1 Se at 1.77 Å and 2 Pd at 2.10 and 2.24 Å. Around a taken site of Se, Pd–Se has closed from 3.75 to 3.28 Å. Of the host's atoms, these have drawn apart: Pd–Se from 2.44 to 2.96 Å. The sheet bends by 0.5 Å across the cell."}], "run_times": ["r²SCAN+rVV10 single point in our DFT code (48 atoms): 26 s on 4 vCPUs (AMD EPYC).", "r²SCAN+rVV10 rough relaxations of the search, up to eight in turn, in our DFT code, 16 runs (49 atoms): 394 to 2,779 s each on 4 vCPUs (AMD EPYC, Intel Xeon).", "relaxations with a learned potential, and not DFT (49 atoms): 12 s on one shared H100.", "relaxations with the learned potential PET-MAD, and not DFT (49 atoms): 115 s on 16 vCPUs (Intel Xeon).", "r²SCAN+rVV10 single point in our DFT code, 5 runs (72 to 73 atoms): 35 to 211 s each on 16 vCPUs (AMD EPYC, Intel Xeon).", "r²SCAN+rVV10 relaxation in our DFT code, 16 runs (73 atoms): 110 to 629 s each on 16 vCPUs (AMD EPYC, Intel Xeon).", "HSE06 single point in our DFT code (72 atoms): 16 s on one H100.", "HSE06 relaxation in our DFT code, 11 runs (73 atoms): 14 to 37 s each on one H100.", "HSE06 search for a lower electronic state in our DFT code, 4 runs (73 atoms): 42 to 117 s each on one H100.", "screened hybrid single point in our DFT code (72 atoms): 30 s on one H200.", "screened hybrid single point with a search for a lower electronic state in our DFT code, 4 runs (73 atoms): 50 to 119 s each on one H100.", "rev-vdW-DF2 single point in our DFT code (72 atoms): 33 s on 16 vCPUs (AMD EPYC).", "rev-vdW-DF2 relaxation with a search for a lower electronic state in our DFT code, 4 runs (73 atoms): 109 to 422 s each on 16 vCPUs (AMD EPYC, Intel Xeon).", "r²SCAN+rVV10 search for a lower electronic state in our DFT code, 4 runs (73 atoms): 250 to 468 s each on 16 vCPUs (AMD EPYC, Intel Xeon).", "r²SCAN+rVV10 spin–orbit single point in our DFT code (72 atoms): 17 s on one H100.", "r²SCAN+rVV10 spin–orbit single point with a search for a lower electronic state in our DFT code, 3 runs (73 atoms): 20 to 37 s each on one H100."]}